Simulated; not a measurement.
{"formula": "Pd6GeSi2", "space_group": "P-62m", "property": "Bader charges", "method": {"name": "r²SCAN, with Bader's analysis of the density", "program": "our DFT code", "known_error": "In our tests on over 100 crystals, our DFT code's and VASP's mean charges of an element differed by 0.01 e in the median, and by about 0.3 e at most, in perchlorates, where our DFT code's match a calculation with all the electrons."}, "notes": ["Sites are numbered by element in the order of the structure's list, and are given only where an element's atoms differ by 0.05 e or more.", "A Bader charge is not an oxidation state: in a salt it's usually smaller, and in an alloy it also counts how the atoms share the space.", "Our own script averages the atoms' charges, and gives any maximum of the density on a bond between two like atoms of a non-metal or metalloid to those atoms.", "Electrons between the atoms, as in an electride, count as an atom's unless the density has a maximum there."], "caution": "The crystal's structure or ground state is in some doubt; see the notes after the results.", "values": {"mean_charges_e": {"Pd": -0.33, "Ge": 0.43, "Si": 0.78}, "charges_of_unlike_sites_e": {"Pd1": -0.2, "Pd2": -0.46}, "mean_basin_volumes_Å3": {"Pd": 15.9, "Ge": 12.0, "Si": 11.3}}, "structure": {"cell": {"a": 6.527, "c": 3.53}, "sites": [["Pd", "3f", 0.3955, 0, 0], ["Pd", "3g", 0.7265, 0, 0.5], ["Ge", "1a", 0, 0, 0], ["Si", "2d", "1/3", "2/3", 0.5]], "relaxed_in": "r²SCAN", "starting_structure": "a calculated one from the Open Quantum Materials Database"}, "ground_state": {"method": "r²SCAN", "program": "our DFT code", "energy_above_hull_meV_per_atom": 37, "magnetic_order": "none"}, "notes_on_the_results": {"notes": ["The remaining notes are on the crystal's structure and ground state.", "The crystal lies 37 meV per atom above another structure of this formula, one from our own calculations in space group P-6."]}, "run_times": {"this_property": ["Our DFT code, r²SCAN single point with Bader charges (9 atoms, 896 k-points): 43 s on 4 vCPUs (AMD EPYC)."]}}